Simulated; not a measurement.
{"formula": "Li2SO4·H2O", "space_group": "P2_1", "property": "lattice thermal conductivity", "of": {"temperature_K": 600}, "method": {"name": "the phonons' Boltzmann equation with three-phonon, four-phonon and isotope scattering, and wave-like tunnelling between branches, on forces from r²SCAN", "program": "The DFT code, phono3py 4.13 and FourPhonon 1.3, with our own scripts for the force constants", "known_error": "In our tests near 300 K, some in PBEsol, crystals that were too anharmonic for this method or had imaginary modes came out at 0.3 to 4 times the measured value."}, "notes": ["An element's sites are numbered in the order in which the structure lists them.", "Wavevectors q are in the reciprocal axes of the conventional cell.", "The remaining notes are on the crystal's structure and ground state.", "The gap in r²SCAN is typically 20 to 30% too narrow, by our tests."], "caution": "Some of these results are doubtful; see the notes after them.", "values": {"conductivity_W_per_m_K": null}, "structure": {"cell": {"a": 5.457, "b": 4.822, "c": 8.134, "beta": 107.04}, "sites": [["Li", "2a", 0.0593, 0, 0.3953], ["Li", "2a", 0.1958, 0.51, 0.0067], ["H", "2a", 0.4714, 0.8897, 0.3152], ["H", "2a", 0.4926, 0.633, 0.5489], ["S", "2a", 0.2088, 0.0125, 0.7918], ["O", "2a", 0.0649, 0.1243, 0.6209], ["O", "2a", 0.1025, 0.1336, 0.9241], ["O", "2a", 0.1759, 0.707, 0.7899], ["O", "2a", 0.4136, 0.9631, 0.4088], ["O", "2a", 0.481, 0.0868, 0.8289]], "relaxed_in": "r²SCAN", "starting_structure": "a measured one from the Crystallography Open Database"}, "ground_state": {"method": "r²SCAN", "program": "dft", "energy_above_hull_meV_per_atom": 0, "magnetic_order": "none"}, "notes_on_the_results": {"notes": ["The conductivity isn't settled, since the calculation gives its phonons a mean width of 53.4% of their frequencies, counting none as over 100%, which is too wide for the method, whose limit is 8%. That width may be the method's error, since the crystal has stiff bonds, with phonons up to 3658 cm⁻¹, and where such bonds swing, as in a molecular ion, this method can overstate four-phonon scattering. Without four-phonon scattering, whose calculated rates are unsure once they are so high, the mean width would be 7.1%. The fitted force constants give no imaginary phonon.", "The solution itself came to 2.31 W/(m K), as a mean over directions. That and the figures below may be far off, and count as no values. In our tests, crystals that were too anharmonic mostly came out at 0.4 to 0.9 times their measured conductivities, but CuI at 4 times. The force constants were fitted to the forces in 142 randomly displaced supercells, with Born charges found by perturbation theory with r²SCAN.", "By direction, the solution came to 1.86 W/(m K) along a, 2.77 along b and 2.43 along c, and its principal values are 1.71, 2.45 and 2.77. The lowest lies 10° from the normal to b and c.", "The heat capacity is 3.21 MJ/(m³ K). In displacements as large as classical thermal motion's, the cubic forces are 25% of the harmonic ones. The strongest bonds set that figure, which says little of a loosely held atom. Over all the modes, most of which carry little heat, the phonons' widths are on average 53.4% of their frequencies, and would be 7.1% without four-phonon scattering. Four-phonon collisions make 62% of the scattering of those that carry the heat.", "Half of the heat is carried by phonons below 44 cm⁻¹, and nine tenths below 161, in a spectrum that reaches 3658 and whose widest gap runs from 1598 to 3515. Half is carried by free paths of over 4.6 nm, in modes that hold 0.27% of the heat capacity. Half is carried by phonons that are faster than 2.9 km/s, and half by those that live longer than 1.2 ps. These medians follow whichever modes still carry the heat, so more scattering can raise them.", "By frequency, in steps of 50 cm⁻¹ from zero, the shares of the heat are 59, 24, 5, 2, 2, 1, 0, 1 and 0%, with 5% above 450. By branch, counted from the lowest at each wavevector, the first 6 carry 31, 40, 11, 1, 2 and 1%, and the other 54 together 14%.", "These are the 8 modes with the largest shares of the heat on this mesh of 315 wavevectors, each with its number of equivalent wavevectors, its frequency, speed and lifetime, and their joint share: branch 2 at q = (1/7, 0, 0), ×2, 29 cm⁻¹, 3.1 km/s, 7.8 ps, 7.8%; branch 2 at q = (0, 0, 1/5), ×2, 34 cm⁻¹, 3.8 km/s, 4.5 ps, 6.2%; branch 2 at q = (0, 1/9, 0), ×2, 29 cm⁻¹, 3.7 km/s, 3.2 ps, 3.8%; branch 1 at q = (1/7, 0, 0), ×2, 23 cm⁻¹, 2.5 km/s, 5.3 ps, 3.4%; branch 2 at q = (1/7, 0, −1/5), ×2, 33 cm⁻¹, 3.2 km/s, 2.8 ps, 3.0%; branch 3 at q = (0, 0, 1/5), ×2, 44 cm⁻¹, 4.9 km/s, 1.2 ps, 2.7%; branch 2 at q = (0, 1/9, 1/5), ×4, 36 cm⁻¹, 3.1 km/s, 1.7 ps, 2.6%; branch 2 at q = (1/7, 0, 1/5), ×2, 47 cm⁻¹, 3.3 km/s, 3.2 ps, 2.6%. The modes nearest Γ also stand for the longer waves that the mesh misses, so their shares, and those of the lowest frequencies, depend on the mesh. The four-phonon rates are sampled at random, so the lifetime and share of a mode that is scattered mostly that way can be far off.", "It would be 30% higher without four-phonon scattering, the same with one isotope of each element, and the same by relaxation times, which treat every collision as resisting the flow. Tunnelling between modes gives 89% of it, or 2.1 W/(m K), which is left out of the shares of the heat above. Our own correction for the longest sound waves, which phono3py's mesh samples poorly, gives 2% of the conductivity. In grains of 100 nm, whose walls scatter every phonon, it is 2.29 W/(m K), or 99% as much. That includes 2.1 W/(m K) of tunnelling, which was calculated again with the walls' scattering added to the modes' widths. Of the heat in those grains, tunnelling aside, half is carried below 46 cm⁻¹ and nine tenths below 176, and the lowest three branches carry 80%. With tunnelling, the conductivity within such a grain is 1.84 W/(m K) along a, 2.76 along b and 2.41 along c. Tunnelling isn't calculated again for the mean values without four-phonon scattering and with one isotope of each element, but is held at 2.1 W/(m K).", "By the fitted force constants, the lowest optical mode at Γ is 74 cm⁻¹, with 84% of its kinetic energy on O (46% on O4 and 16% on O2); and the lowest mode of the waves that double the cell, at q = (0, 0, 1/2), is 49 cm⁻¹, moving the atoms mostly along a, with 63% of its kinetic energy on O (24% on O2 and 19% on O5) and 28% on S. A mode can be low because its atoms are heavy, so these shares needn't show which atom is held most loosely.", "At 600 K its phonons are strongly damped. Heat then also shifts their frequencies, which is left out, and can change the value by a third or more. The widths and the four-phonon share may be too high, and the conductivity too low, since the crystal has stiff bonds, with phonons up to 3658 cm⁻¹, and where such bonds swing, as in a molecular ion, this method can overstate four-phonon scattering. Hydrogen's zero-point motion is large, and its effect on the force constants is left out. In our test, r²SCAN gave LiH 1.5 times its measured conductivity, and NaH 3 times a pressed pellet's.", "A separate calculation of its harmonic spectrum, by frozen waves, found no imaginary mode at its own wavevectors."]}, "run_times": {"this_property": ["Drawing of randomly displaced supercells: 5 s on 4 vCPUs (AMD EPYC).", "r²SCAN single point, 132 runs: from 4 s (80 atoms, 2×2×2 k-mesh) to 15 s (100 atoms, 6 k-points) on 16 vCPUs (AMD EPYC), summing to 18 min.", "r²SCAN single point, 14 runs: from 7 s to 14 s (both of those: 60 atoms, 6 k-points) on 4 vCPUs (AMD EPYC), summing to 2.4 min.", "r²SCAN DFPT permittivity and Born charges with their ground state (20 atoms, 48 k-points, further k-points of its own for the field's response): 13 s on 16 vCPUs (AMD EPYC).", "phono3py and FourPhonon, phonon Boltzmann transport with three-phonon scattering and randomly sampled four-phonon processes, after a fit of force constants to given forces (20 atoms, 315 three-phonon q-points): 13 min on 16 vCPUs (AMD EPYC).", "Together these used 8.4 vCPU-hours."]}}